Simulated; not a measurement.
{"material": "amorphous Hf₄₀Si₃₂Al₂₈ oxide", "family": "amorphous high-κ oxides", "design": {"base": "Hf", "second": "Al", "second_percent": 28, "third": "Si", "third_percent": 32, "fourth": null, "fourth_percent": 0, "nitrogen": 0}, "nominal_atomic_percent": {"Al": 9.79, "Hf": 13.99, "O": 65.03, "Si": 11.19}, "method": "One cell of this glass, which learned potentials quenched from the melt and DFT then relaxed. One cell's values scatter about the glass's. Springs kept the hot anions from pairing. So fast a quench leaves more disorder than a real glass has, and the composition may really crystallise or unmix. VASP then calculated the cells in r²SCAN+rVV10 at one k-point, without spin. A cell counts as relaxed if no force is over 0.15 eV/Å. A learned potential proposes how the ions follow a strain or a field, and directions in which it slides are pinned. That can leave one cell's modulus a fifth too high. The moduli are Voigt's averages, an upper bound. Neighbours are counted within 1.32 times the cation's usual distance to its three nearest anions, and their means are over the cations. The mean bond length averages each kind of bond's median. The formation energy is from the elements' crystals and molecules, whose runs had their own cutoff and k-meshes, with no correction. The electrons' responses are plain r²SCAN's. The spectrum is of independent electrons on a finer mesh, with the empty bands raised by HSE06's shift. Tauc's line is fitted where α is 30,000 to 200,000 per cm, and no gap is given where it ends well below the cells' lowest transitions. The index is at 633 nm, from ε∞ in a finite field, with that spectrum's dispersion.", "check_against_measurements": {"summary": "Against measurements on dense films and bulk glasses of oxides and oxynitrides, this method's mean error, and its root-mean-square error in a change, were: density 1% low and 5% (45 cases); Young's modulus 18% low and 21% (29 cases); index 1% high and 3% (34 cases); dielectric constant κ 3% low and 37% (76 cases); Tauc gap 13% low and 23% (31 cases, and 1 with no value). Over amorphous materials of all sorts, they were 1% high and 2% for 50 bond lengths, and 1% high and 13% for 53 coordination numbers. No formation energy or thermal conductivity was compared.", "properties": {"density": {"bar": "met", "least_change_taken_as_resolved": "12%"}, "Young's modulus": {"bar": "missed, with an error in a change of 21% (23% among films), against a bar of 11% and 64% for predicting no change", "least_change_taken_as_resolved": "26%"}, "refractive index": {"bar": "missed, with an error in a change of 4.1% among films, against a bar of 3.5% and 19% for predicting no change", "least_change_taken_as_resolved": "7%"}, "dielectric constant κ": {"bar": "missed, with an error in a change of 37% (45% among films), against a bar of 15% and 90% for predicting no change", "least_change_taken_as_resolved": "57%"}, "Tauc gap": {"bar": "missed, with an error in a change of 23%, against a bar of 9% and 39% for predicting no change", "least_change_taken_as_resolved": "26%"}, "mean bond length": {"bar": "missed, with an error in a change of 2.7% among films, against a bar of 2% and 22% for predicting no change", "least_change_taken_as_resolved": "4%"}, "mean coordination number": {"bar": "missed, with an error in a change of 13% (15% among films), against a bar of 10% and 69% for predicting no change", "least_change_taken_as_resolved": "17%"}}}, "atoms_in_the_cell": {"Al": 10, "Hf": 14, "O": 65, "Si": 11}, "density_g_per_cm3": 5.374, "youngs_modulus_gpa": 111.412, "mean_coordination": 4.914, "mean_bond_length_angstrom": 1.897, "formation_energy_ev_per_atom": -3.302, "static_dielectric_constant": 10.075, "refractive_index": 1.771, "tauc_gap_ev": 5.977, "bulk_modulus_gpa": 78.608, "shear_modulus_gpa": 44.079, "electronic_dielectric_constant": 3.074, "hse06_gap_between_levels_at_gamma_ev": 5.75, "failures": [], "structure_from_the_learned_potential": {"cubic_cell_side_angstrom": 10.849, "positions_angstrom": {"Al": [[9.071, 0.198, 5.672], [9.99, 9.384, 2.99], [1.502, 3.339, 10.674], [0.746, 2.586, 2.425], [6.441, 9.827, 6.403], [10.314, 2.97, 6.741], [8.043, 8.38, 9.183], [4.14, 4.826, 10.648], [1.537, 6.514, 10.535], [5.622, 7.845, 8.534]], "Hf": [[2.506, 2.455, 7.542], [4.917, 0.31, 9.339], [6.937, 5.642, 6.393], [6.087, 7.057, 0.928], [7.225, 2.41, 5.335], [2.28, 5.1, 4.4], [0.822, 5.885, 7.358], [5.84, 4.527, 3.439], [1.817, 8.083, 5.097], [9.916, 5.303, 4.115], [0.093, 0.686, 8.842], [2.336, 9.034, 8.921], [4.933, 8.08, 4.159], [3.555, 2.19, 4.312]], "O": [[0.085, 3.638, 0.794], [1.683, 7.035, 8.831], [8.304, 9.286, 10.604], [10.582, 9.318, 1.386], [4.221, 1.471, 2.579], [10.774, 6.179, 0.18], [7.312, 0.395, 5.804], [5.694, 6.132, 4.553], [6.732, 0.402, 10.016], [8.995, 8.011, 3.353], [6.742, 7.309, 9.836], [7.614, 4.358, 4.714], [5.436, 2.751, 4.581], [9.127, 10.768, 3.786], [4.386, 6.449, 0.379], [9.617, 3.118, 8.357], [10.12, 1.751, 2.346], [5.562, 6.769, 7.192], [6.903, 8.513, 5.076], [4.912, 4.757, 9.09], [8.635, 6.543, 5.416], [2.094, 10.297, 1.79], [3.888, 0.862, 0.044], [1.666, 4.239, 7.986], [7.053, 3.139, 9.178], [4.406, 8.964, 9.232], [2.267, 6.205, 6.136], [1.946, 8.178, 0.185], [9.368, 5.148, 2.232], [3.209, 6.99, 4.008], [3.034, 9.547, 4.075], [2.832, 9.003, 6.741], [3.774, 4.24, 3.374], [3.001, 0.115, 8.179], [2.162, 2.471, 1.272], [1.242, 10.372, 10.208], [0.641, 9.668, 8.024], [7.638, 2.09, 3.4], [2.666, 3.483, 5.658], [4.537, 2.291, 8.455], [0.621, 6.515, 4.1], [1.509, 2.141, 9.424], [9.45, 8.009, 8.279], [2.348, 4.906, 10.615], [1.711, 1.237, 3.631], [4.876, 9.598, 5.545], [8.147, 5.242, 7.952], [5.274, 10.842, 7.371], [9.252, 9.141, 5.735], [5.62, 8.315, 2.375], [9.432, 0.771, 10.067], [0.747, 3.978, 3.549], [4.517, 3.37, 0.683], [0.699, 1.731, 7.041], [6.919, 8.952, 7.9], [6.177, 3.744, 6.874], [3.334, 0.967, 5.902], [8.04, 0.385, 1.456], [0.641, 9.561, 3.978], [6.522, 5.396, 1.833], [9.256, 2.033, 5.689], [0.303, 7.82, 6.467], [9.593, 10.683, 7.354], [10.541, 4.594, 6.043], [8.773, 4.595, 10.483]], "Si": [[5.65, 3.502, 8.436], [3.803, 10.419, 6.654], [8.711, 1.139, 2.702], [10.183, 9.001, 7.234], [8.146, 0.03, 10.729], [9.924, 4.929, 0.731], [3.778, 2.009, 1.15], [8.418, 8.039, 4.844], [1.167, 9.519, 0.736], [8.423, 4.024, 9.006], [1.921, 10.478, 3.369]]}}, "structure_relaxed_by_dft": {"cubic_cell_side_angstrom": 10.836, "positions_angstrom": {"Al": [[9.064, 0.207, 5.667], [9.969, 9.384, 2.989], [1.504, 3.33, 10.66], [0.746, 2.584, 2.421], [6.433, 9.816, 6.396], [10.325, 2.968, 6.724], [8.029, 8.355, 9.175], [4.141, 4.82, 10.643], [1.56, 6.507, 10.534], [5.603, 7.824, 8.515]], "Hf": [[2.514, 2.445, 7.529], [4.911, 0.308, 9.329], [6.924, 5.648, 6.366], [6.069, 7.056, 0.923], [7.222, 2.41, 5.347], [2.281, 5.097, 4.41], [0.804, 5.887, 7.369], [5.851, 4.5, 3.426], [1.813, 8.07, 5.092], [9.909, 5.294, 4.112], [0.089, 0.695, 8.827], [2.328, 9.026, 8.913], [4.935, 8.065, 4.164], [3.556, 2.2, 4.305]], "O": [[0.086, 3.624, 0.796], [1.694, 7.03, 8.826], [8.267, 9.263, 10.604], [10.554, 9.324, 1.381], [4.224, 1.457, 2.582], [10.778, 6.164, 0.172], [7.304, 0.398, 5.796], [5.7, 6.11, 4.54], [6.725, 0.408, 9.998], [8.983, 8.003, 3.349], [6.721, 7.287, 9.815], [7.622, 4.356, 4.71], [5.438, 2.732, 4.58], [9.104, 10.764, 3.791], [4.354, 6.453, 0.383], [9.619, 3.101, 8.34], [10.119, 1.728, 2.338], [5.534, 6.764, 7.162], [6.897, 8.495, 5.08], [4.921, 4.765, 9.088], [8.639, 6.539, 5.425], [2.081, 10.299, 1.79], [3.868, 0.836, 0.046], [1.635, 4.229, 7.98], [7.052, 3.127, 9.153], [4.402, 8.958, 9.215], [2.246, 6.203, 6.135], [1.94, 8.176, 0.193], [9.353, 5.143, 2.226], [3.217, 6.976, 4.019], [3.027, 9.529, 4.068], [2.824, 8.994, 6.741], [3.776, 4.225, 3.373], [2.991, 0.128, 8.169], [2.16, 2.461, 1.275], [1.228, 10.361, 10.187], [0.652, 9.675, 7.992], [7.635, 2.121, 3.398], [2.675, 3.49, 5.668], [4.533, 2.296, 8.446], [0.625, 6.515, 4.092], [1.518, 2.133, 9.411], [9.452, 8.001, 8.286], [2.35, 4.892, 10.606], [1.708, 1.244, 3.638], [4.869, 9.58, 5.544], [8.139, 5.231, 7.927], [5.273, 0.001, 7.363], [9.242, 9.139, 5.734], [5.612, 8.306, 2.374], [9.419, 0.764, 10.064], [0.744, 3.971, 3.544], [4.513, 3.35, 0.672], [0.711, 1.721, 7.021], [6.914, 8.926, 7.884], [6.158, 3.753, 6.855], [3.337, 0.973, 5.893], [8.017, 0.389, 1.462], [0.629, 9.557, 3.975], [6.498, 5.386, 1.811], [9.258, 2.035, 5.678], [0.295, 7.811, 6.454], [9.571, 10.68, 7.357], [10.546, 4.59, 6.027], [8.77, 4.588, 10.459]], "Si": [[5.646, 3.506, 8.423], [3.798, 10.407, 6.645], [8.695, 1.147, 2.703], [10.173, 8.997, 7.228], [8.132, 0.026, 10.723], [9.916, 4.919, 0.727], [3.771, 1.988, 1.149], [8.415, 8.029, 4.844], [1.156, 9.518, 0.735], [8.422, 4.013, 8.982], [1.913, 10.47, 3.373]]}}, "run_times": ["melt and quench on the learned potential PET-MAD-S 1.6 (with VASP's single points, to correct its pressure), 6 runs (100 to 103 atoms): 4,549 to 9,220 s each on 4 vCPUs (AMD EPYC, Intel Xeon).", "r²SCAN+rVV10 relaxation in VASP, 6 runs (100 to 103 atoms): 298 to 1,050 s each on 16 vCPUs (AMD EPYC).", "r²SCAN response to a field in VASP, 4 runs (100 to 103 atoms): 783 to 1,517 s each on 16 vCPUs (AMD EPYC, Intel Xeon).", "r²SCAN+rVV10 force constants in VASP, 4 runs (100 to 103 atoms): 601 to 991 s each on 16 vCPUs (AMD EPYC, Intel Xeon).", "r²SCAN+rVV10 elastic constants in VASP, with no result, 2 runs: 700 to 902 s each on 16 vCPUs (AMD EPYC).", "HSE06 levels in VASP, 4 runs (100 to 103 atoms): 121 to 211 s each on 16 vCPUs (AMD EPYC).", "r²SCAN optical spectrum in VASP, 4 runs (100 to 103 atoms): 431 to 1,053 s each on 16 vCPUs (AMD EPYC, Intel Xeon).", "r²SCAN+rVV10 elastic constants in VASP, 4 runs (100 to 103 atoms): 671 to 1,084 s each on 16 vCPUs (AMD EPYC, Intel Xeon)."]}